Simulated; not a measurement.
{"formula": "NaCrV2O7", "space_group": "C2", "property": "orbital make-up of the electronic states", "method": {"name": "r²SCAN+U (U = 1 eV on Cr and 1 eV on V), with Löwdin's projections of the states", "program": "our DFT code", "known_error": "In our tests on eleven compounds of Cr to Ni, VASP's U, which acts on other orbitals than our DFT code's, gave the d states 1 to 9 points more of the valence edge, in one made the lowest empty state another band's, and moved the d states' centre up by up to 0.4 eV and the anion's p down by up to 0.6 in the five where those were compared, while another choice of orbitals often changes a share by 10 to 60% of itself."}, "notes": ["Our DFT code projects the states on free atoms' orbitals, made orthogonal by Löwdin's method, and our own script averages over energy, so counts and shares are approximate.", "A shell's centre is the mean energy of the middle 80% of its filled states, over all its element's atoms, and its marks are the means around their 10% and 90% points. Its count includes its share of the bonds, so a formally empty shell has one too.", "What a shell has below the lowest energy that is counted, as in the 2s bands of N, O and F, is left out, so its count can be short.", "Energies are from the valence-band top, and states are counted down to −12 eV. A shell may have gaps between its marks, so its centre is a mean and needn't be a level. Weight in a distant band can pull a mark far out, and the centre too.", "The U lowers the filled states of the shell that it acts on and raises the empty ones, so these figures depend on its size.", "The shares of the highest filled and the lowest empty state are means over any states that are degenerate with them. Those within 0.3 eV can differ, since a flatter band nearby can outweigh that state.", "The rest of the states lies in shells that aren't named, such as most elements' outer s, or in no orbital, as between the atoms. Most metals' empty p shells aren't projected on, so their neighbours' counts and shares take in part of that weight.", "The remaining notes are on the crystal's structure and ground state.", "In our tests on oxides, the gap in r²SCAN with a U missed measured ones by 0.5 eV on average, and was about as often too wide as too narrow.", "r²SCAN+U can choose the wrong magnetic order, or give one to a crystal that really has none."], "values": {"filled_shells": {"Cr 3d": {"electrons_per_atom": 4.0, "centre_eV": -2.25, "lower_mark_eV": -4.7, "upper_mark_eV": -0.2}, "V 3d": {"electrons_per_atom": 2.9, "centre_eV": -4.05, "lower_mark_eV": -5.1, "upper_mark_eV": -2.1}, "O 2p": {"electrons_per_atom": 4.8, "centre_eV": -3.1, "lower_mark_eV": -4.9, "upper_mark_eV": -1.3}}, "shares_within_0.3_eV_of_the_valence_band_top_percent": {"Cr 3d": 51, "O 2p": 41, "V 3d": 5, "the rest": 3}, "shares_within_0.3_eV_of_the_conduction_band_bottom_percent": {"V 3d": 60, "Cr 3d": 19, "O 2p": 14, "the rest": 6}, "shares_of_the_highest_filled_state_percent": {"O 2p": 48, "Cr 3d": 47, "V 3d": 2, "the rest": 3}, "shares_of_the_lowest_empty_state_percent": {"V 3d": 57, "Cr 3d": 25, "O 2p": 12, "the rest": 6}}, "structure": {"cell": {"a": 7.135, "b": 8.259, "c": 4.753, "beta": 102.84}, "sites": [["Na", "2a", 0, 0, 0], ["Cr", "2a", 0, 0.6129, 0], ["V", "4c", 0.2092, 0.2652, 0.4181], ["O", "2b", 0, 0.1736, 0.5], ["O", "4c", 0.1225, 0.785, 0.2695], ["O", "4c", 0.1469, 0.4445, 0.2569], ["O", "4c", 0.2177, 0.6349, 0.811]], "relaxed_in": "r²SCAN+U (U = 1 eV on Cr and 1 eV on V)", "starting_structure": "a calculated one from the Open Quantum Materials Database"}, "ground_state": {"method": "r²SCAN+U", "program": "our DFT code", "energy_above_hull_meV_per_atom": 10, "magnetic_order": "antiferromagnetic"}, "run_times": {"this_property": ["Our DFT code, r²SCAN+U single point with density of states (22 atoms, 72 k-points, 672-point k-mesh for the density of states, spin-polarised): 2.0 min on 16 vCPUs (Intel Xeon)."]}}